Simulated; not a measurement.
{"formula": "Y2SiO5", "space_group": "C2/c", "property": "point defect", "of": {"defect": "O vacancy", "site": ["O", "8f", 0.0898, 0.4978, 0.1415]}, "method": {"name": "DD-RSH-CAM supercell at one k-point, with the atoms relaxed from where r²SCAN left them after a search in PBEsol, and corrected for its size, with r²SCAN's changes of energy in a larger supercell of 192 atoms", "program": "VASP 6.6.1, with our DFT code for the band gap and the permittivities, and pydefect 0.10.1 for the correction", "known_error": "Seven anion vacancies' levels were 0.2 eV from measured ones on average; those tests had no larger supercell and no relaxation in the hybrid."}, "notes": ["An element's sites are numbered in the order in which the structure lists them.", "The remaining notes are on the crystal's structure and ground state.", "The gap in r²SCAN is typically 20 to 30% too narrow, by our tests."], "caution": "Some of these results are doubtful; see the notes after them.", "structure": {"cell": {"a": 14.431, "b": 6.739, "c": 10.426, "beta": 122.2}, "sites": [["Y", "8f", 0.0367, 0.2446, 0.4653], ["Y", "8f", 0.1416, 0.1234, 0.8352], ["Si", "8f", 0.1814, 0.4094, 0.3075], ["O", "8f", 0.0178, 0.0954, 0.8974], ["O", "8f", 0.0898, 0.4978, 0.1415], ["O", "8f", 0.1191, 0.2133, 0.3206], ["O", "8f", 0.2036, 0.1466, 0.6751], ["O", "8f", 0.2005, 0.4319, 0.9371]], "relaxed_in": "r²SCAN", "starting_structure": "a measured one from the Crystallography Open Database"}, "values": {"host_band_gap_eV": 8.25, "stable_charges": [2, 0, -1, -2], "further_charges_may_be_stable": true, "transition_levels": [{"charges": "+2/0", "above_valence_band_eV": 5.08, "below_conduction_band_eV": 3.17}, {"charges": "0/-1", "above_valence_band_eV": 7.48, "below_conduction_band_eV": 0.77}, {"charges": "-1/-2", "above_valence_band_eV": 7.88, "below_conduction_band_eV": 0.37}], "capture_of_a_carrier": {"charge_before": -1, "captures": "hole", "zero_phonon_line_eV": 7.48, "relaxation_energy_eV": 1.0, "mean_phonon_energy_meV": 65, "huang_rhys_factor": 15.4, "classical_barrier_to_nonradiative_capture_eV": 10.41, "emission_peak_if_radiative_eV": 6.47, "emission_width_at_300_K_eV": 0.65}}, "ground_state": {"method": "r²SCAN", "program": "our DFT code", "energy_above_hull_meV_per_atom": 0, "magnetic_order": "none"}, "notes_on_the_results": {"notes": ["Charges from +2 to −2 were calculated, in a supercell of 96 atoms whose images lie 10.4 Å apart. There, at one mean-value k-point, away from Γ, VASP relaxed 35 defect structures with PBEsol, and then, with r²SCAN, the best at each charge that the defect held. A relaxation stops, often at its first step in the second functional, once it is predicted to gain under 4 meV more in the first or 8 meV in the second, and that gain is counted. One that runs out of steps may have up to 50 meV left. The size correction (after Kumagai and Oba) uses a static permittivity of 10.0 to 12.0 by axis. Each of three sites of O had its own search through the charges. The numbers here are for the site O2, on which the defect costs least in r²SCAN, to within 0.1 eV, in mid-gap. Of the five sites that O has, only three were calculated.", "VASP then relaxed the perfect cell and five of the defect's structures in DD-RSH-CAM, on the same lattice. The perfect cell's atoms moved by up to 0.12 Å, which gained 0.51 eV, and the defect's structures were given the same moves beforehand. The valence-band top is the perfect cell's highest level, moved by r²SCAN's step from its k-point to the true top. The gap of 8.25 eV is DD-RSH-CAM's by our DFT code on r²SCAN's structure, less the 0.01 eV by which relaxing narrowed it at the cell's k-point. DD-RSH-CAM's share of exact exchange falls from 100% at short range to 30% at long range, which is the inverse of the crystal's electronic permittivity, and is half way between at 0.3 Å.", "With r²SCAN, VASP also relaxed the states that are stable or nearly so in a larger supercell, of 192 atoms whose images lie 13.5 Å apart, and corrected them likewise. That changed their energies by +0.07 eV at +2, +0.02 eV at +1, 0.00 eV at 0, +0.01 eV at −1 and +0.05 eV at −2. DD-RSH-CAM wasn't run in that cell, and its energies at those charges are given the same changes.", "As the Fermi level rises through the gap, the defect's charge goes from +2 to 0, then −1, then −2. (+2/0) lies 5.08 eV above the valence-band top and 3.17 eV below the conduction-band bottom. It takes more than one electron at once (negative U), and there the charge +1 lies 0.51 eV higher. (0/−1) lies 7.48 eV above the valence-band top and 0.77 eV below the conduction-band bottom. (−1/−2) lies 7.88 eV above the valence-band top and 0.37 eV below the conduction-band bottom.", "Counting from the valence-band top, the study from r²SCAN's energies, in HSE06's gap of 6.5 eV, has (+2/0) at 3.62 eV; (0/−1) at 6.05 eV; (−1/−2) at 6.46 eV. That puts (+2/0) 2.89 eV, (0/−1) 0.46 eV and (−1/−2) 0.05 eV below HSE06's conduction-band bottom.", "At a charge of +2, its nearest Si (at first 1.62 Å away) moves about 0.9 Å outwards. At a charge of 0, its nearest Si (at first 1.62 Å away) moves about 0.15 Å inwards. At a charge of −1, with one unpaired electron and 50% of the atoms' spin on two Y, its nearest Si (at first 1.62 Å away) moves about 0.2 Å inwards. At a charge of −2, its nearest Si (at first 1.62 Å away) moves about 0.2 Å inwards.", "The defect's own relaxation in DD-RSH-CAM gained 0.16 eV at +2, 0.03 eV at +1, 0.03 eV at 0, 0.03 eV at −1 and 0.07 eV at −2.", "At a charge of −1 the defect can capture a hole from the valence-band top, which frees 7.48 eV. The atoms then move, by 2.2 amu^½ Å in mass-weighted distance, and give 1.00 eV to phonons, so the emission peaks at 6.47 eV. Of that relaxation, 0.38 eV is the correction for the cell's size, mostly for the ions' polarisation beyond it. The motion and its forces are only those within the cell. By the forces that set off that motion, the phonons' mean energy is 65 meV, and so the Huang–Rhys factor is 15. That makes the band 0.60 eV wide at half its height in the cold, and 0.65 eV at 300 K. The two states' parabolas cross 10.4 eV up, which is the classical barrier to capture without light. Any error in DD-RSH-CAM's gap passes into these energies. Stiff modes rule the phonons' mean energy, so the Huang–Rhys factor is a lower bound. This hybrid's light wasn't checked against measurement.", "The levels on the other sites are only for information, and are from r²SCAN's energies in the first supercell, counted from HSE06's valence-band top. On O1 it costs 0.17 eV more in mid-gap, and has (+2/+1) at 3.55 eV; (+1/0) at 4.59 eV; (0/−1) at 6.16 eV. On O3 it costs 0.68 eV more in mid-gap, and has (+2/0) at 3.39 eV; (0/−1) at 5.89 eV; (−1/−4) at 6.43 eV. Another site is within 0.1 eV of the cheapest somewhere in the gap, and its donor and deepest levels may differ from the reported site's by over 0.25 eV, so the real crystal may have both sites' levels.", "In the study in r²SCAN, the last electron at a charge of −2 is bound hardly more deeply, if at all, than one that traps itself in the perfect crystal, which gains 0.25 eV with its self-interaction avoided. So it may belong or pass to the host, and that charge may not be stable. In our tests on nine oxides of Zn, Cd or main-group metals, DD-RSH-CAM's gap was always wider than the measured one, by 0.7 eV on average. So this gap may be too wide, and levels may lie nearer one edge or both than is given."]}, "run_times": {"this_property": ["Our DFT code, r²SCAN DFPT permittivity and Born charges with their ground state (32 atoms, 30 k-points, further k-points of its own for the field's response): 14 s on 16 vCPUs (AMD EPYC).", "Our DFT code, RPA@r²SCAN dielectric matrix at one q-point with its ground state (32 atoms, 3 k-points, 1,790 empty bands, 150 eV screening cutoff): 66 s on 16 vCPUs (AMD EPYC).", "Our DFT code, DD-RSH-CAM single point (32 atoms, 16 k-points): 1.9 min on 16 vCPUs (AMD EPYC).", "Our DFT code, DD-RSH-CAM's screened stand-in single point with band energies (32 atoms, 16 k-points, bands at 4 k-points): 2.6 min on 16 vCPUs (AMD EPYC).", "Our DFT code, r²SCAN single point (32 atoms, 30 k-points): 17 s on 4 vCPUs (Intel Xeon 6975P-C).", "Our DFT code, HSE06 single point with band energies (32 atoms, 16 k-points, bands at 4 k-points): 2.1 min on 16 vCPUs (AMD EPYC).", "Our DFT code, r²SCAN single point with band energies (32 atoms, 60 k-points, bands at 4 k-points): 10 s on 16 vCPUs (AMD EPYC).", "Our DFT code, r²SCAN DFPT Γ-point phonons, permittivity and Born charges with their ground state (32 atoms, 30 k-points, further k-points of its own for the field's response): 86 s on 16 vCPUs (AMD EPYC).", "pydefect, finite-size charge corrections, 53 runs: 2 to 5 s each on 4 vCPUs, summing to 2.1 min.", "Its runs, timed or not, include those on the perfect crystal, and the semilocal search for the defect's structures."]}}